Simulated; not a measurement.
{"formula": "KAg2PS4", "space_group": "I-42m", "property": "each d shell's own U and V, and the gap and moments with them", "method": {"name": "linear response for U and V, starting from the crystal as relaxed in r²SCAN", "program": "dft", "settings": {"element": "Ag"}, "run_in": "PBEsol+U+V", "as_run": ["Linear response in the DFT code, in PBEsol, gives this crystal no U. Ag has a full d shell, with every orbital at least 97% filled, and a full shell barely responds to a shift of its levels, so that a U from it would mean nothing."], "in_general": "U, the repulsion within a d shell, and V, that with the ligands' p shells, come from their occupations' response to shifted levels, self-consistently in PBEsol, on the ground state's structure and magnetic order. A U belongs to its functional and orbitals, here the 2+ ions'. Gaps missed measured ones by 0.7 eV on average. A 3d oxide's valence top can be falsely O p, as in LiCoO₂. The DFT code calculates the states, their responses and each U and V. Our own scripts take means, gaps and orbitals' shares from its outputs, and the middle of any V that it gives only as a range."}, "structure": {"cell": {"a": 6.632, "c": 8.247}, "sites": [["K", "2a", 0, 0, 0], ["Ag", "4d", 0, 0.5, 0.25], ["P", "2b", 0, 0, 0.5], ["S", "8i", 0.1813, 0.1813, 0.3601]], "relaxed_in": "r²SCAN", "starting_structure": "a measured one from the Crystallography Open Database"}, "values": {"mean_U_by_linear_response_in_eV": null, "mean_V_to_the_ligands_by_linear_response_in_eV": null, "band_gap_by_PBEsol+U+V_in_eV": null, "largest_moment_of_an_atom_by_PBEsol+U+V_in_μB": null, "d_share_of_the_valence-band_top_by_PBEsol+U+V_in_%": null}, "notes_on_the_results": {"notes": ["Linear response in the DFT code, in PBEsol, gives this crystal no U. Ag has a full d shell, with every orbital at least 97% filled, and a full shell barely responds to a shift of its levels, so that a U from it would mean nothing."]}, "run_times": {"this_calculation": ["PBEsol+U+V ground state (8 atoms, 2×2×2 k-mesh): 4 s on 4 vCPUs (Intel Xeon)."]}}